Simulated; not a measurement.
{"formula": "BaSnGe3O9", "space_group": "P-6c2", "property": "surface energy and band edges", "of": {"face": "(1 0 -1 0)", "terminations": ["2 O, with Sn at 0.14 Å beneath it as cut", "2 O, with Ba at 0.59 Å beneath it as cut"]}, "method": {"name": "r²SCAN on a slab", "program": "dft"}, "notes": ["The slab's two sides differ, so its energy and stress are their means, and any pair of numbers is in the order of the terminations.", "The slab is bare and stoichiometric. A learned potential (PET-OMat) chose its cut.", "The values leave out spin–orbit coupling.", "The remaining notes are on the crystal's structure and ground state.", "The gap in r²SCAN is typically 20 to 30% too narrow, by our tests."], "caution": "Some of these results are doubtful; see the notes after them.", "structure": {"cell": {"a": 6.927, "c": 10.302}, "sites": [["Ba", "2a", 0, 0, 0], ["Sn", "2c", "1/3", "2/3", 0], ["Ge", "6k", 0.4453, 0.0389, 0.25], ["O", "6k", 0.3979, 0.268, 0.25], ["O", "12l", 0.0989, 0.4092, 0.1091]], "relaxed_in": "r²SCAN", "starting_structure": "a measured one from the Crystallography Open Database", "slab": {"atoms": 84, "thickness_A": 18.0, "surface_cell": {"a": 6.93, "b": 10.3, "gamma": 90.0}}}, "values": {"mean_surface_energy_J_per_m2": null, "ionisation_energy_eV": null, "electron_affinity_eV": null}, "ground_state": {"method": "r²SCAN", "program": "dft", "energy_above_hull_meV_per_atom": 7, "magnetic_order": "none"}, "notes_on_the_results": {"notes": ["As cut, the slab has an electric field inside, from a polar cut or from charge that passes between its sides, and it wasn't relaxed. Another termination of this face needn't have one. Such a field tilts a slab's levels, and makes its energy depend on its thickness. So its figures are unreliable, and none is given as a value.", "The cut breaks 5.6 Ba–O (2.80 Å) and 5.6 Sn–O (2.05 Å) bonds per nm², besides 5.6 Ba–O (3.54 Å) contacts, for the two new faces together."], "on_the_method": {"known_error": "None applies, since it gives no value."}}, "run_times": {"this_property": ["The learned potential PET-OMat, first guess at the structure, which DFT may not use (28 atoms): 12 s on 4 vCPUs (Intel Xeon).", "The learned potential PET-OMat, screening and relaxations of candidate slabs, 4 runs: from 3.8 min (at most 128 atoms, 1 face) to 16 min (at most 128 atoms, 9 faces) on 16 vCPUs (AMD EPYC), summing to 37 min.", "r²SCAN relaxation in a fixed cell, 8 runs (cell with vacuum): from 99 s (84 atoms, 6 k-points, 8 steps) to 14 min (168 atoms, 12 k-points, 9 steps) on 16 vCPUs (AMD EPYC), summing to 42 min.", "r²SCAN single point, 6 runs: from 33 s (28 atoms, 36 k-points) to 4.9 min (28 atoms, 528 k-points) on 4 vCPUs, summing to 11 min.", "r²SCAN single point, 17 runs: from 21 s (56 atoms, 20 k-points) to 14 min (168 atoms, 24 k-points, cell with vacuum) on 16 vCPUs (AMD EPYC), summing to 72 min.", "r²SCAN single point with band energies, 3 runs (cell with vacuum): from 5.5 min (168 atoms, 4 k-points, bands at 12 k-points) to 18 min (168 atoms, 24 k-points, bands at 14 k-points) on 16 vCPUs (AMD EPYC), summing to 33 min.", "r²SCAN single point with band energies (28 atoms, 18 k-points, bands at 1 k-point): 18 s on 4 vCPUs (AMD EPYC).", "HSE06 single point with band energies (28 atoms, 18 k-points, bands at 1 k-point): 37 s on 16 vCPUs (AMD EPYC).", "HSE06 single point (84 atoms, 6 k-points, cell with vacuum): 9.7 min on 16 vCPUs (AMD EPYC).", "Together these used 53 vCPU-hours.", "These runs were for 5 cuts of its faces together."]}}